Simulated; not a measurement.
{"formula": "Ag3(PO4)2", "space_group": "P1", "property": "band gap", "method": {"name": "HSE06, without phonons or spin–orbit coupling", "program": "dft", "known_error": "We have no test on such magnets, and in our tests on 44 magnetic insulators of 3d metals HSE06 missed the measured gap by 0.7 eV on average."}, "notes": ["Whether the gap is direct is judged in the zone of the magnetic cell, which is twice as large as the crystal's primitive cell and folds its bands.", "The remaining notes are on the crystal's structure and ground state.", "r²SCAN can choose the wrong magnetic order, or give one to a crystal that really has none."], "caution": "The crystal's structure or ground state is in some doubt; see the notes after the results.", "structure": {"cell": {"a": 5.703, "b": 5.78, "c": 5.816, "alpha": 85.1, "beta": 83.94, "gamma": 84.74}, "sites": [["Ag", "1a", 0, 0, 0], ["Ag", "1a", 0.2454, 0.4762, 0.2244], ["Ag", "1a", 0.5534, 0.7105, 0.6893], ["P", "1a", 0.0397, 0.5059, 0.7184], ["P", "1a", 0.4972, 0.9719, 0.1852], ["O", "1a", 0.1399, 0.3511, 0.9226], ["O", "1a", 0.2566, 0.5985, 0.5587], ["O", "1a", 0.3047, 0.1059, 0.3354], ["O", "1a", 0.3547, 0.8181, 0.0328], ["O", "1a", 0.6415, 0.1354, 0.0147], ["O", "1a", 0.6655, 0.8057, 0.3203], ["O", "1a", 0.8876, 0.7202, 0.818], ["O", "1a", 0.8943, 0.3818, 0.5773]], "relaxed_in": "r²SCAN", "starting_structure": "a calculated one from the Materials Project"}, "values": {"band_gap_eV": 1.41, "gap_type": "indirect", "least_direct_gap_eV": 1.58, "sizes_of_the_largest_moments_within_atomic_spheres_μB": {"Ag": 0.49, "O": 0.14}}, "ground_state": {"method": "r²SCAN", "program": "dft", "energy_above_hull_meV_per_atom": 92, "band_gap_eV": 0.17, "magnetic_order": "antiferromagnetic"}, "notes_on_the_results": {"notes": ["The remaining notes are on the crystal's structure and ground state.", "The crystal's relaxation began in space group R3 with 13 atoms in the primitive cell, and didn't keep that symmetry.", "Another structure of this formula, one built by analogy with a form of Cr₃P₂O₈, in space group P2_1/c, lies 70 meV per atom below the crystal."]}, "run_times": {"this_property": ["HSE06 single point with band energies, 2 runs (26 atoms, 24 k-points, spin-polarised): 1.7 min (bands at 5 k-points) and 2.0 min (bands at 14 k-points) on 16 vCPUs (AMD EPYC)."]}}